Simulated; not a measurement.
{"formula": "SrSiN2", "space_group": "I-42d", "property": "relaxed structure and formation energy", "method": {"name": "r²SCAN", "program": "dft", "known_error": "On compounds other than oxides and halides in our tests, it missed measured formation enthalpies by 0.06 eV per atom and volumes by 1.6% on average. Its competing phases and elements may have used any of our builds. Put on one zero, their energies agreed within 0.13 meV per atom in nine of ten, but about one magnetic run in fifty ended in another state."}, "notes": ["A learned potential took the relaxation's first steps, and DFT finished it. No distortion of lower symmetry was looked for, except any that an order of spins or orbitals brings, so the crystal may be unstable against one.", "The hull is built from a list of measured and predicted phases of these elements, in the same method. Most of those were relaxed by a learned potential and then loosely by DFT, which in a few left the potential's cell as it was.", "The formation energy is relative to fcc Sr (ferromagnetic in r²SCAN, unlike the real metal; the moments lower that metal by about 8 meV per Sr atom), diamond Si and N₂ molecules.", "The gap in r²SCAN is typically 20 to 30% too narrow, by our tests."], "caution": "Some of these results are doubtful; see the notes after them.", "structure": {"cell": {"a": 5.415, "c": 7.164}, "sites": [["Sr", "4a", 0, 0, 0], ["Si", "4b", 0, 0, 0.5], ["N", "8d", 0.3774, 0.25, 0.125]], "relaxed_in": "r²SCAN", "before_relaxation": {"source": "a calculated one from the Alexandria database", "space_group": "I-42d", "cell": {"a": 5.446, "c": 7.24}, "sites": [["Sr", "4a", 0, 0, 0], ["Si", "4b", 0, 0, 0.5], ["N", "8d", 0.3765, 0.25, 0.125]]}}, "values": {"formation_energy_eV_per_atom": -1.333, "energy_above_hull_meV_per_atom": 58, "cohesive_energy_eV_per_atom": 5.34, "band_gap_eV": 3.84, "gap_is_direct": false, "least_direct_gap_eV": 3.95, "density_g_per_cm3": 4.54, "volume_Å3_per_atom": 13.13, "magnetic_order": "none", "dimensions_of_bonding": 3, "is_polar": false, "nearest_neighbours_Å": {"Si–N": 1.75, "Sr–N": 2.61}, "neighbours": {"Sr": "8 N (4 at 2.61 and 4 at 3.08 Å)", "Si": "4 N at 1.75 Å [SiN₄ tetrahedron, angles 105 to 119°]", "N": "2 Si at 1.75 Å (136° apart) and 4 Sr (2 at 2.61 and 2 at 3.08 Å)"}, "shortest_distances_of_other_pairs_Å": {"Sr–Sr": 3.25, "Sr–Si": 3.25, "Si–Si": 3.25}, "lowest_mixture_of_other_formulas": [{"formula": "Sr2Si5N8", "space_group": "Pmn2_1", "share_of_atoms": 0.536, "formation_energy_eV_per_atom": -1.392, "structure_is_from": "the Materials Project"}, {"formula": "Sr5Si2N6", "space_group": "C2/c", "share_of_atoms": 0.464, "formation_energy_eV_per_atom": -1.197, "structure_is_from": "the Materials Project"}], "energy_above_that_mixture_meV_per_atom": -31}, "measured": ["Measured on SrSiN2 (P21/c): band gap 4.2 eV (powder, diffuse reflectance).", "Measured on SrSiN2 (P21/c): optical gap 4.2 eV (roughly, at an unstated temperature).", "Measured on SrSiN2 (P21/c): volume 13.81 Å³/atom (diffraction).", "Measured on SrSiN2 (P21/c): volume 13.71 Å³/atom (150 K, diffraction)."], "notes_on_the_results": {"notes": ["Through its 8 N, Sr shares faces with 4 Sr, edges with 6 Si, and corners with 12 Sr and 4 Si. Through its 4 N, Si shares edges with 6 Sr, and corners with 4 Sr and 4 Si (Si–N–Si 136°).", "The crystal lies 58 meV per atom above another structure of this formula, a measured one (COD 4343851) in space group P2_1/c. That structure has a formation energy of −1.391 eV per atom and 13.8 Å³ per atom, and is listed with 16 atoms in its primitive cell. On its own mesh of k-points, that structure's gap is 3.4 eV in r²SCAN.", "No moments survive from a start with parallel spins.", "The band gap is indirect, from Γ to a point near k = (0.33, 0.33, 0.5). The least direct gap lies at Γ. Here k is in the reciprocal axes of the conventional cell."]}, "run_times": {"relaxation_and_ground_state": ["The learned potential PET-MAD, first guess at the structure, which DFT may not use (8 atoms): 14 s on 4 vCPUs (AMD EPYC).", "r²SCAN single point, 2 runs (8 atoms): 8 s (5×5×5 k-mesh, spin-polarised) and 8 s (7×7×7 k-mesh) on 4 vCPUs (AMD EPYC).", "r²SCAN relaxation (8 atoms, 5×5×5 k-mesh, 4 steps): 8 s on 4 vCPUs (AMD EPYC).", "r²SCAN single point with band energies, 2 runs (8 atoms, 5×5×5 k-mesh): 7 s (bands at 13 k-points) and 9 s (bands at 60 k-points) on 4 vCPUs (AMD EPYC).", "Together these used 3.6 vCPU-minutes."]}}